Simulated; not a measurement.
{"series": "Ions by the loss of H from MH(OSiMe3), in the gas", "what_changes": "the central atom, M", "about": "These values are gathered from the members' own records, and the series may have further members that aren't given here. A pair of members is compared in the methods that have both. The methods disagree on it if two put it in opposite orders, each by more than any stated margin, and it's otherwise too close to tell if one is within that margin. Signs are counted likewise. A percentage is null where the mean size is within the margin. Agreement between methods doesn't show that they're right.", "quantities": [{"quantity": "the threshold at 0 K of dissociative attachment, with the electron on what is lost, in eV", "methods_and_checks": ["A threshold is the least energy that an electron has to bring for the parts at rest, with no barrier or resonance calculated, and a negative one means that the step gives out energy. Single points in PySCF, in a triple-zeta basis with diffuse functions (quadruple zeta for CCSD(T)), on ωB97X-D3(BJ) structures, with a shared spin–orbit shift and, unless the value is vertical, zero-point energy. A member may never have been made. Each ion has the lowest form that any start reached. Other isomers weren't searched for, and may lie lower. Thresholds of attachment aren't checked against measurements."], "members": [{"member": "e⁻ + ZnH(OSiMe3) → Zn(OSiMe3) + H⁻", "ωB97M-V": 2.77, "PBE0-D3(BJ)": 2.77, "r²SCAN-D4": 2.75, "B2GP-PLYP-D3(BJ)": 2.89, "CCSD(T)": 2.78}, {"member": "e⁻ + AlH(OSiMe3) → Al(OSiMe3) + H⁻", "ωB97M-V": 0.52, "PBE0-D3(BJ)": 0.89, "r²SCAN-D4": 1.0, "B2GP-PLYP-D3(BJ)": 0.9, "CCSD(T)": 0.7}, {"member": "e⁻ + SeH(OSiMe3) → Se(OSiMe3) + H⁻", "ωB97M-V": 2.17, "PBE0-D3(BJ)": 2.3, "r²SCAN-D4": 2.22, "B2GP-PLYP-D3(BJ)": 2.35, "CCSD(T)": 2.26}, {"member": "e⁻ + TeH(OSiMe3) → Te(OSiMe3) + H⁻", "ωB97M-V": 1.8, "PBE0-D3(BJ)": 1.94, "r²SCAN-D4": 1.85, "B2GP-PLYP-D3(BJ)": 1.98, "CCSD(T)": 1.88}], "agreement": {"margin": 0.05, "all methods": {"on_each_member's_sign": {"agree": 4, "disagree": 0}, "on_each_pair's_order": {"agree": 6, "disagree": 0}}, "PBE0-D3(BJ) against ωB97M-V": {"on_each_member's_sign": {"agree": 4, "disagree": 0}, "on_each_pair's_order": {"agree": 6, "disagree": 0}, "mean_difference": 0.16, "mean_absolute_difference_as_percent_of_the_mean_size": 8.8, "mean_absolute_difference_in_changes_between_members_as_percent_of_their_mean_size": 15.7}, "r²SCAN-D4 against ωB97M-V": {"on_each_member's_sign": {"agree": 4, "disagree": 0}, "on_each_pair's_order": {"agree": 6, "disagree": 0}, "mean_difference": 0.14, "mean_absolute_difference_as_percent_of_the_mean_size": 8.3, "mean_absolute_difference_in_changes_between_members_as_percent_of_their_mean_size": 21.1}, "B2GP-PLYP-D3(BJ) against ωB97M-V": {"on_each_member's_sign": {"agree": 4, "disagree": 0}, "on_each_pair's_order": {"agree": 6, "disagree": 0}, "mean_difference": 0.215, "mean_absolute_difference_as_percent_of_the_mean_size": 11.8, "mean_absolute_difference_in_changes_between_members_as_percent_of_their_mean_size": 11.0}, "CCSD(T) against ωB97M-V": {"on_each_member's_sign": {"agree": 4, "disagree": 0}, "on_each_pair's_order": {"agree": 6, "disagree": 0}, "mean_difference": 0.09, "mean_absolute_difference_as_percent_of_the_mean_size": 5.0, "mean_absolute_difference_in_changes_between_members_as_percent_of_their_mean_size": 7.3}}}, {"quantity": "the threshold at 0 K of dissociative ionisation, in eV", "methods_and_checks": ["A threshold is the least energy that an electron has to bring for the parts at rest, with no barrier or resonance calculated, and a negative one means that the step gives out energy. Single points in PySCF, in a triple-zeta basis with diffuse functions (quadruple zeta for CCSD(T)), on ωB97X-D3(BJ) structures, with a shared spin–orbit shift and, unless the value is vertical, zero-point energy. A member may never have been made. Each ion has the lowest form that any start reached. Other isomers weren't searched for, and may lie lower. The check that follows covers only the members that are marked as within it. On 16 measured thresholds of dissociative ionisation (of halomethanes, three hydrides and three carbonyls), ωB97M-V is off by a mean of 0.25 eV (2.1%), which passes the limit of 3% that was set beforehand, as do its trends."], "members": [{"member": "e⁻ + ZnH(OSiMe3) → Zn(OSiMe3)⁺ (rearranged) + H + 2 e⁻", "note": "Zn(OSiMe3)⁺ has 1 stretched or broken C–Si bond (5.30 Å) and 1 new Zn–C contact at a bonding distance (1.91 Å). So this value isn't comparable with an intact ion's.", "ωB97M-V": 9.54, "PBE0-D3(BJ)": 9.45, "r²SCAN-D4": 9.56, "B2GP-PLYP-D3(BJ)": 9.45, "CCSD(T)": 9.59}, {"member": "e⁻ + AlH(OSiMe3) → Al(OSiMe3)⁺ + H + 2 e⁻", "ωB97M-V": 9.93, "PBE0-D3(BJ)": 9.91, "r²SCAN-D4": 9.96, "B2GP-PLYP-D3(BJ)": 9.86, "CCSD(T)": 10.01}, {"member": "e⁻ + SeH(OSiMe3) → Se(OSiMe3)⁺ + H + 2 e⁻", "ωB97M-V": 10.99, "PBE0-D3(BJ)": 10.84, "r²SCAN-D4": 10.82, "B2GP-PLYP-D3(BJ)": 10.85, "CCSD(T)": 11.08}, {"member": "e⁻ + TeH(OSiMe3) → Te(OSiMe3)⁺ + H + 2 e⁻", "ωB97M-V": 10.49, "PBE0-D3(BJ)": 10.34, "r²SCAN-D4": 10.3, "B2GP-PLYP-D3(BJ)": 10.32, "CCSD(T)": 10.51}], "agreement": {"margin": 0.05, "all methods": {"on_each_member's_sign": {"agree": 4, "disagree": 0}, "on_each_pair's_order": {"agree": 6, "disagree": 0}}, "PBE0-D3(BJ) against ωB97M-V": {"on_each_member's_sign": {"agree": 4, "disagree": 0}, "on_each_pair's_order": {"agree": 6, "disagree": 0}, "mean_difference": -0.103, "mean_absolute_difference_as_percent_of_the_mean_size": 1.0, "mean_absolute_difference_in_changes_between_members_as_percent_of_their_mean_size": 9.2}, "r²SCAN-D4 against ωB97M-V": {"on_each_member's_sign": {"agree": 4, "disagree": 0}, "on_each_pair's_order": {"agree": 6, "disagree": 0}, "mean_difference": -0.0775, "mean_absolute_difference_as_percent_of_the_mean_size": 1.0, "mean_absolute_difference_in_changes_between_members_as_percent_of_their_mean_size": 17.3}, "B2GP-PLYP-D3(BJ) against ωB97M-V": {"on_each_member's_sign": {"agree": 4, "disagree": 0}, "on_each_pair's_order": {"agree": 6, "disagree": 0}, "mean_difference": -0.118, "mean_absolute_difference_as_percent_of_the_mean_size": 1.1, "mean_absolute_difference_in_changes_between_members_as_percent_of_their_mean_size": 7.1}, "CCSD(T) against ωB97M-V": {"on_each_member's_sign": {"agree": 4, "disagree": 0}, "on_each_pair's_order": {"agree": 6, "disagree": 0}, "mean_difference": 0.06, "mean_absolute_difference_as_percent_of_the_mean_size": 0.6, "mean_absolute_difference_in_changes_between_members_as_percent_of_their_mean_size": 4.9}}}, {"quantity": "the threshold at 0 K of dissociative attachment, with the electron on what remains, in eV", "methods_and_checks": ["A threshold is the least energy that an electron has to bring for the parts at rest, with no barrier or resonance calculated, and a negative one means that the step gives out energy. Single points in PySCF, in a triple-zeta basis with diffuse functions (quadruple zeta for CCSD(T)), on ωB97X-D3(BJ) structures, with a shared spin–orbit shift and, unless the value is vertical, zero-point energy. A member may never have been made. Each ion has the lowest form that any start reached. Other isomers weren't searched for, and may lie lower. Thresholds of attachment aren't checked against measurements."], "members": [{"member": "e⁻ + ZnH(OSiMe3) → Zn(OSiMe3)⁻ + H", "ωB97M-V": 1.56, "PBE0-D3(BJ)": 1.49, "r²SCAN-D4": 1.56, "B2GP-PLYP-D3(BJ)": 1.5, "CCSD(T)": 1.53}, {"member": "e⁻ + SeH(OSiMe3) → Se(OSiMe3)⁻ + H", "ωB97M-V": 0.92, "PBE0-D3(BJ)": 0.95, "r²SCAN-D4": 0.95, "B2GP-PLYP-D3(BJ)": 0.89, "CCSD(T)": 0.89}, {"member": "e⁻ + TeH(OSiMe3) → Te(OSiMe3)⁻ + H", "ωB97M-V": 0.56, "PBE0-D3(BJ)": 0.58, "r²SCAN-D4": 0.6, "B2GP-PLYP-D3(BJ)": 0.54, "CCSD(T)": 0.55}], "agreement": {"margin": 0.05, "all methods": {"on_each_member's_sign": {"agree": 3, "disagree": 0}, "on_each_pair's_order": {"agree": 3, "disagree": 0}}, "PBE0-D3(BJ) against ωB97M-V": {"on_each_member's_sign": {"agree": 3, "disagree": 0}, "on_each_pair's_order": {"agree": 3, "disagree": 0}, "mean_difference": -0.00667, "mean_absolute_difference_as_percent_of_the_mean_size": 3.9, "mean_absolute_difference_in_changes_between_members_as_percent_of_their_mean_size": 10.0}, "r²SCAN-D4 against ωB97M-V": {"on_each_member's_sign": {"agree": 3, "disagree": 0}, "on_each_pair's_order": {"agree": 3, "disagree": 0}, "mean_difference": 0.0233, "mean_absolute_difference_as_percent_of_the_mean_size": 2.3, "mean_absolute_difference_in_changes_between_members_as_percent_of_their_mean_size": 4.0}, "B2GP-PLYP-D3(BJ) against ωB97M-V": {"on_each_member's_sign": {"agree": 3, "disagree": 0}, "on_each_pair's_order": {"agree": 3, "disagree": 0}, "mean_difference": -0.0367, "mean_absolute_difference_as_percent_of_the_mean_size": 3.6, "mean_absolute_difference_in_changes_between_members_as_percent_of_their_mean_size": 4.0}, "CCSD(T) against ωB97M-V": {"on_each_member's_sign": {"agree": 3, "disagree": 0}, "on_each_pair's_order": {"agree": 3, "disagree": 0}, "mean_difference": -0.0233, "mean_absolute_difference_as_percent_of_the_mean_size": 2.3, "mean_absolute_difference_in_changes_between_members_as_percent_of_their_mean_size": 2.0}}}]}